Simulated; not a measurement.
{"material": "amorphous Nb₀.₆Ba₀.₄O₁.₃₈N₀.₃₅ on InGaSb₂", "family": "amorphous insulators on silicon, germanium and other cubic channels", "design": {"channel": "InGaSb2", "host": "Nb", "guest": "Ba", "share": 0.4, "nitrogen": 0.2}, "what": "one periodic stack of amorphous Nb₀.₆Ba₀.₄O₁.₃₈N₀.₃₅ and InGaSb₂(001), with two interfaces", "formula": "Ba23Ga24In24Nb35N23O88Sb40", "method": "A stack is periodic, with two abrupt interfaces on InGaSb₂(001), and has no native oxide, interlayer, hydrogen or fixed charge. Both of the channel's faces end in Ga and In. The insulator has just enough extra anions to take the electrons of the faces' cut bonds. The channel is an unstrained, ordered cell of eight atoms, and not a random alloy. The insulator was melted and quenched between the faces by the learned potential PET-MAD, with every mass set to 25 u, under restraints that keep the channel whole, its back bonds free of anions, the anions apart and the film unpolarised. Then r²SCAN relaxed it for up to about eight steps at one k-point, with the channel's inner planes held, and lined up the two sides by the potentials at their atoms. The insulator's edges are medians over 6 cells of the glass alone, which PET-MAD quenched and r²SCAN relaxed. They are from PBE0 with 1/ε∞ of exact exchange, in one snapshot of PET-MAD's zero-point and 300 K vibrations. The channel's edges are HSE06's at r²SCAN's lattice, with the valence edge raised as spin–orbit coupling raises r²SCAN's. The code is our DFT code, but for the channel's lattice and spin–orbit shift and the glass's ε∞, which are VASP's.", "check_against_measurements": {"summary": "This method failed its check, against internal photoemission from one group on 12 channels and photoemission from seven groups on silicon. Between channels, a change in the insulator's conduction edge over the channel's valence edge was 0.68 eV off (root mean square), where 0.5 was allowed and predicting no change gives 0.70. A change of insulator was 0.69 eV off for electrons, against 0.64, and 0.87 for holes, against 0.92. Without silica, both were about twice as far off as predicting no change. Against internal photoemission, the conduction edges of insulators other than silica lay 0.5 eV too low on silicon, on average, and 0.5 eV too high on germanium. Barriers for holes were 0.7 eV too high on average, and Al₂O₃'s and HfO₂'s on silicon 0.9 to 2.3 eV too high. Nine of the alloy channels weren't compared, SiGe among them. The channel's gap, which the barrier for electrons subtracts, is unchecked, as are the density, the permittivity and the bonds.", "properties": {}}, "caveats": ["The potential feels no long-range field, and it sets where the ions near the interface end up, and so the interface's dipole. Melting eight pairs again in r²SCAN moved their mean barriers by up to 0.7 eV, and the standard errors leave that out.", "A stack has a gap if r²SCAN gives it over 0.3 eV at its one k-point. The others are averaged in, and the mean is unsound if they are the majority.", "By our own rule, a cell is partly crystallised if its cations' strongest Bragg peak is over half a perfect crystal's. Glassy ones have 0.15 to 0.4 of it, and some lie between.", "The hybrid's gaps of these glasses can miss those of real films by about 2 eV either way. Silica's is 9.9 eV against a measured 8.9 (Afanas'ev and Stesmans, 2000)."], "caution": "Some of these results are doubtful; see the notes after them.", "this_stack": {"electron_barrier_ev": 1.743, "hole_barrier_ev": 2.8, "r2scan_gap_at_one_k_point_ev": 1.034}, "mean_of_all_stacks": {"electron_barrier_ev": 1.633, "hole_barrier_ev": 2.907, "percent_with_a_gap": 90.0}, "partly_crystallised": false, "strongest_bragg_peak_of_the_cations": 0.231, "mean_atom_of_the_channel_faces": {"bonds_to_insulator_anions": 2.25, "bonds_to_insulator_cations": 0.125, "bonds_along_the_face": 0.0, "share_with_under_four_bonds": 0.062}, "largest_force_left_ev_angstrom": 0.176, "quench_ps": 13.8, "structure_from_learned_potential": {"lattice_angstrom": [[12.697, 0.0, 0.0], [0.0, 12.697, 0.0], [0.0, 0.0, 37.997]], "sites_fractional": [["Ga", 0.9823, 0.9549, 0.4141], ["In", 0.2421, 0.2444, 0.4142], ["Ga", 0.0539, 0.5051, 0.4384], ["In", 0.2084, 0.6886, 0.4135], ["Ga", 0.5462, 0.0123, 0.4199], ["In", 0.7497, 0.282, 0.4184], ["Ga", 0.539, 0.5297, 0.4193], ["In", 0.7663, 0.7461, 0.4101], ["Sb", 0.0977, 0.377, 0.3806], ["Sb", 0.3957, 0.1212, 0.3783], ["Sb", 0.1229, 0.8623, 0.3722], ["Sb", 0.3949, 0.6288, 0.3768], ["Sb", 0.6097, 0.3822, 0.3738], ["Sb", 0.8781, 0.123, 0.3815], ["Sb", 0.6142, 0.8672, 0.3755], ["Sb", 0.9051, 0.6115, 0.3744], ["Ga", 0.9918, 0.2435, 0.3363], ["In", 0.2554, 0.0027, 0.3351], ["Ga", 0.9945, 0.7466, 0.3321], ["In", 0.2477, 0.4968, 0.3373], ["Ga", 0.4968, 0.2483, 0.3337], ["In", 0.7504, 0.0016, 0.3358], ["Ga", 0.4977, 0.7503, 0.3326], ["In", 0.7552, 0.5052, 0.3345], ["Sb", 0.1164, 0.125, 0.2924], ["Sb", 0.3836, 0.375, 0.2924], ["Sb", 0.1164, 0.625, 0.2924], ["Sb", 0.3836, 0.875, 0.2924], ["Sb", 0.6164, 0.125, 0.2924], ["Sb", 0.8836, 0.375, 0.2924], ["Sb", 0.6164, 0.625, 0.2924], ["Sb", 0.8836, 0.875, 0.2924], ["Ga", 0.0, 0.0, 0.2506], ["In", 0.25, 0.25, 0.2506], ["Ga", 0.0, 0.5, 0.2506], ["In", 0.25, 0.75, 0.2506], ["Ga", 0.5, 0.0, 0.2506], ["In", 0.75, 0.25, 0.2506], ["Ga", 0.5, 0.5, 0.2506], ["In", 0.75, 0.75, 0.2506], ["Sb", 0.1164, 0.375, 0.2089], ["Sb", 0.3836, 0.125, 0.2089], ["Sb", 0.1164, 0.875, 0.2089], ["Sb", 0.3836, 0.625, 0.2089], ["Sb", 0.6164, 0.375, 0.2089], ["Sb", 0.8836, 0.125, 0.2089], ["Sb", 0.6164, 0.875, 0.2089], ["Sb", 0.8836, 0.625, 0.2089], ["Ga", 0.0, 0.25, 0.1671], ["In", 0.25, 0.0, 0.1671], ["Ga", 0.0, 0.75, 0.1671], ["In", 0.25, 0.5, 0.1671], ["Ga", 0.5, 0.25, 0.1671], ["In", 0.75, 0.0, 0.1671], ["Ga", 0.5, 0.75, 0.1671], ["In", 0.75, 0.5, 0.1671], ["Sb", 0.1164, 0.125, 0.1253], ["Sb", 0.3836, 0.375, 0.1253], ["Sb", 0.1164, 0.625, 0.1253], ["Sb", 0.3836, 0.875, 0.1253], ["Sb", 0.6164, 0.125, 0.1253], ["Sb", 0.8836, 0.375, 0.1253], ["Sb", 0.6164, 0.625, 0.1253], ["Sb", 0.8836, 0.875, 0.1253], ["Ga", 0.9986, 0.0026, 0.0821], ["In", 0.2476, 0.2521, 0.0805], ["Ga", 0.9971, 0.5049, 0.0838], ["In", 0.2433, 0.7597, 0.0827], ["Ga", 0.4933, 0.0009, 0.0823], ["In", 0.7452, 0.2568, 0.0821], ["Ga", 0.5122, 0.4854, 0.0848], ["In", 0.7514, 0.7519, 0.0801], ["Sb", 0.0938, 0.3726, 0.0426], ["Sb", 0.3804, 0.1212, 0.0369], ["Sb", 0.1284, 0.9006, 0.038], ["Sb", 0.3836, 0.6125, 0.0504], ["Sb", 0.6302, 0.3886, 0.0368], ["Sb", 0.8751, 0.1319, 0.0384], ["Sb", 0.601, 0.87, 0.0395], ["Sb", 0.8931, 0.6309, 0.0365], ["Ga", 0.9367, 0.2869, 0.9932], ["In", 0.2358, 0.0355, 0.9808], ["Ga", 0.0434, 0.7455, 0.0003], ["In", 0.2389, 0.5032, 0.0096], ["Ga", 0.5211, 0.2389, 0.0002], ["In", 0.7122, 0.0264, 0.0013], ["Ga", 0.4953, 0.7097, 0.0036], ["In", 0.7449, 0.5464, 0.986], ["O", 0.7751, 0.8353, 0.6655], ["O", 0.9746, 0.6421, 0.9036], ["Nb", 0.7886, 0.3436, 0.9301], ["Nb", 0.6568, 0.1001, 0.4813], ["O", 0.7994, 0.707, 0.4638], ["O", 0.9074, 0.8381, 0.4292], ["O", 0.1716, 0.7426, 0.7964], ["O", 0.0297, 0.9966, 0.4584], ["O", 0.8567, 0.3987, 0.8922], ["N", 0.4095, 0.1426, 0.7629], ["Nb", 0.8882, 0.8095, 0.6312], ["O", 0.2614, 0.6112, 0.6633], ["Ba", 0.4831, 0.5091, 0.9418], ["O", 0.648, 0.697, 0.8249], ["Nb", 0.3232, 0.5575, 0.5545], ["O", 0.1243, 0.9029, 0.571], ["Ba", 0.0679, 0.2941, 0.5629], ["Ba", 0.9119, 0.9539, 0.5478], ["O", 0.2688, 0.6893, 0.5442], ["O", 0.57, 0.2841, 0.6933], ["O", 0.2328, 0.3262, 0.617], ["O", 0.2793, 0.061, 0.832], ["O", 0.7896, 0.7354, 0.7744], ["Nb", 0.5036, 0.7212, 0.8408], ["O", 0.9332, 0.8327, 0.8354], ["O", 0.9153, 0.2694, 0.6064], ["N", 0.69, 0.209, 0.5888], ["O", 0.3118, 0.1465, 0.9446], ["Nb", 0.1276, 0.3205, 0.7819], ["O", 0.6923, 0.5446, 0.7439], ["Nb", 0.2209, 0.0085, 0.5792], ["Ba", 0.179, 0.7305, 0.612], ["O", 0.7391, 0.4364, 0.6078], ["O", 0.1018, 0.747, 0.4523], ["O", 0.2896, 0.8981, 0.7701], ["N", 0.2266, 0.8884, 0.9486], ["Nb", 0.1186, 0.3162, 0.8649], ["Ba", 0.2907, 0.0342, 0.7212], ["N", 0.0018, 0.225, 0.8798], ["O", 0.9304, 0.9418, 0.6177], ["O", 0.3215, 0.0827, 0.6149], ["N", 0.099, 0.1927, 0.6672], ["O", 0.4077, 0.9669, 0.6707], ["Nb", 0.0675, 0.3267, 0.6904], ["Nb", 0.0543, 0.1302, 0.4784], ["O", 0.9777, 0.7924, 0.5092], ["O", 0.2371, 0.6735, 0.9118], ["Nb", 0.3165, 0.7585, 0.7826], ["O", 0.2049, 0.1909, 0.7668], ["O", 0.3165, 0.8901, 0.6017], ["O", 0.8675, 0.6184, 0.8223], ["N", 0.2907, 0.4593, 0.5171], ["N", 0.6799, 0.2392, 0.4684], ["O", 0.6321, 0.6514, 0.6502], ["N", 0.5202, 0.8544, 0.8634], ["O", 0.6697, 0.5725, 0.4345], ["Nb", 0.4294, 0.9601, 0.625], ["O", 0.4736, 0.7741, 0.7891], ["O", 0.0201, 0.3332, 0.8146], ["Nb", 0.7994, 0.7556, 0.831], ["Ba", 0.3677, 0.4553, 0.8403], ["O", 0.3124, 0.6771, 0.7424], ["Nb", 0.6331, 0.7907, 0.6597], ["Ba", 0.372, 0.3305, 0.7232], ["O", 0.7616, 0.457, 0.7983], ["O", 0.1406, 0.1271, 0.5952], ["O", 0.013, 0.8014, 0.9545], ["Ba", 0.1293, 0.5931, 0.7287], ["O", 0.4626, 0.5641, 0.5639], ["O", 0.9283, 0.9008, 0.9035], ["O", 0.2433, 0.528, 0.597], ["O", 0.0036, 0.7349, 0.6457], ["Ba", 0.1853, 0.8374, 0.5077], ["O", 0.3299, 0.1981, 0.6717], ["Ba", 0.6158, 0.7939, 0.9322], ["Ba", 0.5066, 0.2611, 0.6316], ["N", 0.1904, 0.4142, 0.686], ["Nb", 0.3137, 0.4687, 0.468], ["Nb", 0.315, 0.2993, 0.938], ["O", 0.0402, 0.3104, 0.7392], ["O", 0.5564, 0.4762, 0.8196], ["N", 0.1987, 0.5399, 0.4429], ["Nb", 0.8161, 0.5867, 0.7734], ["Nb", 0.8242, 0.2567, 0.4956], ["O", 0.6341, 0.0963, 0.7474], ["Nb", 0.6374, 0.0828, 0.5691], ["O", 0.6124, 0.1478, 0.9747], ["O", 0.7399, 0.5461, 0.5123], ["O", 0.7157, 0.9794, 0.9485], ["Ba", 0.3431, 0.0022, 0.8938], ["N", 0.0874, 0.0572, 0.94], ["Nb", 0.658, 0.1058, 0.9246], ["O", 0.4954, 0.0529, 0.4624], ["Nb", 0.264, 0.7382, 0.9535], ["O", 0.0573, 0.1138, 0.5263], ["N", 0.1731, 0.2798, 0.9109], ["N", 0.4077, 0.7271, 0.9635], ["Nb", 0.0395, 0.1992, 0.9277], ["Nb", 0.7856, 0.545, 0.4683], ["O", 0.563, 0.1038, 0.5258], ["Ba", 0.672, 0.6041, 0.5754], ["Ba", 0.6319, 0.8781, 0.7652], ["Ba", 0.7786, 0.4528, 0.6832], ["O", 0.4052, 0.4388, 0.6582], ["O", 0.934, 0.053, 0.833], ["O", 0.6929, 0.4636, 0.9386], ["O", 0.57, 0.7982, 0.702], ["Ba", 0.8832, 0.1191, 0.6496], ["O", 0.2004, 0.4396, 0.7701], ["O", 0.6018, 0.6358, 0.9809], ["N", 0.9505, 0.5744, 0.4637], ["N", 0.8496, 0.3345, 0.5377], ["N", 0.2243, 0.2905, 0.8266], ["O", 0.4958, 0.4667, 0.7488], ["O", 0.1383, 0.9033, 0.8796], ["O", 0.9233, 0.5603, 0.7437], ["Ba", 0.377, 0.1678, 0.4973], ["O", 0.4444, 0.241, 0.8207], ["O", 0.8895, 0.2199, 0.9458], ["N", 0.6977, 0.2456, 0.9084], ["O", 0.5172, 0.6242, 0.8786], ["O", 0.0625, 0.2974, 0.9673], ["O", 0.8572, 0.4014, 0.9769], ["O", 0.6772, 0.095, 0.6696], ["O", 0.6852, 0.0302, 0.4376], ["N", 0.9515, 0.2326, 0.4695], ["Nb", 0.8617, 0.96, 0.8589], ["N", 0.5481, 0.0548, 0.8976], ["Ba", 0.1174, 0.6625, 0.8545], ["Ba", 0.4679, 0.6147, 0.7055], ["O", 0.4465, 0.5256, 0.4569], ["Ba", 0.7094, 0.5313, 0.8666], ["O", 0.8039, 0.6908, 0.9541], ["O", 0.8264, 0.7452, 0.5939], ["Nb", 0.2697, 0.474, 0.6471], ["O", 0.4398, 0.3132, 0.9688], ["O", 0.2674, 0.4348, 0.9592], ["Nb", 0.6686, 0.1828, 0.7067], ["N", 0.7802, 0.7428, 0.8822], ["O", 0.8064, 0.3989, 0.4567], ["O", 0.9629, 0.4011, 0.6701], ["O", 0.5227, 0.062, 0.6019], ["O", 0.3539, 0.6772, 0.8298], ["O", 0.1203, 0.4611, 0.8706], ["N", 0.7408, 0.9075, 0.8309], ["Nb", 0.7946, 0.3185, 0.5845], ["Nb", 0.2222, 0.1949, 0.6386], ["O", 0.7511, 0.0465, 0.8809], ["O", 0.621, 0.2921, 0.7739], ["O", 0.1895, 0.1666, 0.4611], ["N", 0.5617, 0.0452, 0.816], ["O", 0.3833, 0.352, 0.9], ["Ba", 0.8401, 0.2533, 0.8403], ["Ba", 0.1135, 0.9399, 0.8124], ["Nb", 0.5384, 0.1603, 0.7849], ["Nb", 0.0847, 0.9159, 0.9245], ["Nb", 0.6111, 0.9764, 0.8559], ["Ba", 0.0707, 0.4889, 0.9382], ["O", 0.7235, 0.9721, 0.5723], ["O", 0.1648, 0.6572, 0.9855], ["O", 0.3291, 0.3305, 0.4522], ["O", 0.5411, 0.8532, 0.6252], ["Nb", 0.9566, 0.7338, 0.4661], ["O", 0.2776, 0.025, 0.536], ["Nb", 0.8871, 0.7443, 0.9187], ["N", 0.7838, 0.1099, 0.5095], ["Nb", 0.3135, 0.1775, 0.807], ["Nb", 0.6144, 0.4418, 0.7775], ["O", 0.7969, 0.249, 0.7026]]}, "structure_after_r2scan": {"lattice_angstrom": [[12.697, 0.0, 0.0], [0.0, 12.697, 0.0], [0.0, 0.0, 37.997]], "sites_fractional": [["Ga", 0.9789, 0.9561, 0.414], ["In", 0.2518, 0.2381, 0.4167], ["Ga", 0.0591, 0.4981, 0.4414], ["In", 0.2092, 0.684, 0.4148], ["Ga", 0.5553, 0.0118, 0.42], ["In", 0.7465, 0.2807, 0.4186], ["Ga", 0.539, 0.529, 0.4191], ["In", 0.7754, 0.7468, 0.4095], ["Sb", 0.1053, 0.3697, 0.3831], ["Sb", 0.4014, 0.1188, 0.3786], ["Sb", 0.1218, 0.8589, 0.3735], ["Sb", 0.3966, 0.6316, 0.3779], ["Sb", 0.6078, 0.3797, 0.374], ["Sb", 0.8776, 0.1249, 0.3817], ["Sb", 0.618, 0.8628, 0.3765], ["Sb", 0.9082, 0.6106, 0.3733], ["Ga", 0.994, 0.2441, 0.3364], ["In", 0.2549, 0.0009, 0.3359], ["Ga", 0.9962, 0.7479, 0.3315], ["In", 0.2493, 0.4966, 0.3384], ["Ga", 0.4971, 0.2476, 0.3332], ["In", 0.75, 0.0011, 0.336], ["Ga", 0.4988, 0.7507, 0.3323], ["In", 0.7538, 0.5038, 0.3346], ["Sb", 0.1164, 0.125, 0.2924], ["Sb", 0.3836, 0.375, 0.2924], ["Sb", 0.1164, 0.625, 0.2924], ["Sb", 0.3836, 0.875, 0.2924], ["Sb", 0.6164, 0.125, 0.2924], ["Sb", 0.8836, 0.375, 0.2924], ["Sb", 0.6164, 0.625, 0.2924], ["Sb", 0.8836, 0.875, 0.2924], ["Ga", 0.0, 0.0, 0.2506], ["In", 0.25, 0.25, 0.2506], ["Ga", 0.0, 0.5, 0.2506], ["In", 0.25, 0.75, 0.2506], ["Ga", 0.5, 0.0, 0.2506], ["In", 0.75, 0.25, 0.2506], ["Ga", 0.5, 0.5, 0.2506], ["In", 0.75, 0.75, 0.2506], ["Sb", 0.1164, 0.375, 0.2089], ["Sb", 0.3836, 0.125, 0.2089], ["Sb", 0.1164, 0.875, 0.2089], ["Sb", 0.3836, 0.625, 0.2089], ["Sb", 0.6164, 0.375, 0.2089], ["Sb", 0.8836, 0.125, 0.2089], ["Sb", 0.6164, 0.875, 0.2089], ["Sb", 0.8836, 0.625, 0.2089], ["Ga", 0.0, 0.25, 0.1671], ["In", 0.25, 0.0, 0.1671], ["Ga", 0.0, 0.75, 0.1671], ["In", 0.25, 0.5, 0.1671], ["Ga", 0.5, 0.25, 0.1671], ["In", 0.75, 0.0, 0.1671], ["Ga", 0.5, 0.75, 0.1671], ["In", 0.75, 0.5, 0.1671], ["Sb", 0.1164, 0.125, 0.1253], ["Sb", 0.3836, 0.375, 0.1253], ["Sb", 0.1164, 0.625, 0.1253], ["Sb", 0.3836, 0.875, 0.1253], ["Sb", 0.6164, 0.125, 0.1253], ["Sb", 0.8836, 0.375, 0.1253], ["Sb", 0.6164, 0.625, 0.1253], ["Sb", 0.8836, 0.875, 0.1253], ["Ga", 1.0, 0.0003, 0.0827], ["In", 0.2517, 0.2477, 0.0815], ["Ga", 0.9961, 0.5056, 0.0845], ["In", 0.2449, 0.7585, 0.0835], ["Ga", 0.4951, 0.9978, 0.0822], ["In", 0.7485, 0.2527, 0.0825], ["Ga", 0.5135, 0.4839, 0.0853], ["In", 0.7519, 0.7515, 0.0803], ["Sb", 0.0953, 0.3691, 0.0454], ["Sb", 0.3825, 0.118, 0.037], ["Sb", 0.1301, 0.8975, 0.0386], ["Sb", 0.3826, 0.609, 0.0514], ["Sb", 0.6305, 0.3834, 0.0377], ["Sb", 0.8783, 0.1248, 0.0397], ["Sb", 0.5986, 0.8633, 0.039], ["Sb", 0.8934, 0.6289, 0.0373], ["Ga", 0.945, 0.2824, 0.9972], ["In", 0.2386, 0.0287, 0.9821], ["Ga", 0.0472, 0.739, 0.0022], ["In", 0.2417, 0.4945, 0.0113], ["Ga", 0.5264, 0.2306, 0.0005], ["In", 0.7169, 0.0174, 0.0033], ["Ga", 0.4927, 0.6997, 0.003], ["In", 0.7438, 0.5381, 0.9896], ["O", 0.776, 0.8395, 0.6644], ["O", 0.9659, 0.6272, 0.9076], ["Nb", 0.7957, 0.3356, 0.9341], ["Nb", 0.6754, 0.0967, 0.4807], ["O", 0.8017, 0.7006, 0.463], ["O", 0.909, 0.837, 0.4305], ["O", 0.1794, 0.7197, 0.7979], ["O", 0.0205, 0.006, 0.4574], ["O", 0.868, 0.3891, 0.897], ["N", 0.4116, 0.1296, 0.7644], ["Nb", 0.8835, 0.8056, 0.6286], ["O", 0.2271, 0.5996, 0.6671], ["Ba", 0.4875, 0.5005, 0.9409], ["O", 0.6583, 0.6796, 0.8258], ["Nb", 0.3313, 0.5562, 0.5574], ["O", 0.1292, 0.8998, 0.5723], ["Ba", 0.0506, 0.2757, 0.5611], ["Ba", 0.9152, 0.9541, 0.5472], ["O", 0.2674, 0.6846, 0.5484], ["O", 0.5792, 0.3095, 0.7001], ["O", 0.2554, 0.3202, 0.6216], ["O", 0.2913, 0.0415, 0.8338], ["O", 0.7883, 0.7284, 0.7741], ["Nb", 0.5141, 0.7094, 0.842], ["O", 0.9416, 0.8228, 0.8365], ["O", 0.8933, 0.2477, 0.606], ["N", 0.6527, 0.2326, 0.5874], ["O", 0.3172, 0.1368, 0.9457], ["Nb", 0.128, 0.2976, 0.7845], ["O", 0.6826, 0.5336, 0.7495], ["Nb", 0.2258, 0.0049, 0.5812], ["Ba", 0.1756, 0.7213, 0.6128], ["O", 0.7509, 0.4408, 0.6087], ["O", 0.1045, 0.746, 0.454], ["O", 0.2976, 0.8783, 0.7716], ["N", 0.2314, 0.877, 0.9498], ["Nb", 0.1208, 0.3019, 0.8673], ["Ba", 0.2948, 0.0208, 0.722], ["N", 0.0053, 0.2119, 0.8836], ["O", 0.9421, 0.9329, 0.6179], ["O", 0.3132, 0.0633, 0.623], ["N", 0.0993, 0.1786, 0.6683], ["O", 0.4105, 0.9415, 0.674], ["Nb", 0.0648, 0.3102, 0.6923], ["Nb", 0.0677, 0.1269, 0.4808], ["O", 0.9792, 0.7876, 0.5104], ["O", 0.2248, 0.6597, 0.9126], ["Nb", 0.3243, 0.7391, 0.7843], ["O", 0.203, 0.1659, 0.7703], ["O", 0.3198, 0.8784, 0.6032], ["O", 0.8791, 0.6164, 0.822], ["N", 0.303, 0.4602, 0.5193], ["N", 0.6857, 0.2384, 0.4696], ["O", 0.6488, 0.6392, 0.6557], ["N", 0.5286, 0.8455, 0.8623], ["O", 0.6724, 0.558, 0.4354], ["Nb", 0.43, 0.9443, 0.6279], ["O", 0.4845, 0.7493, 0.7881], ["O", 0.0221, 0.3129, 0.8172], ["Nb", 0.8029, 0.7478, 0.833], ["Ba", 0.3721, 0.4381, 0.837], ["O", 0.3202, 0.654, 0.7449], ["Nb", 0.6379, 0.78, 0.6616], ["Ba", 0.3667, 0.3279, 0.728], ["O", 0.7678, 0.4538, 0.8028], ["O", 0.1538, 0.1312, 0.5954], ["O", 0.0177, 0.793, 0.956], ["Ba", 0.1333, 0.5767, 0.7321], ["O", 0.4709, 0.5704, 0.5657], ["O", 0.9382, 0.8923, 0.9047], ["O", 0.2601, 0.5223, 0.601], ["O", 0.9891, 0.7171, 0.6415], ["Ba", 0.1909, 0.831, 0.5098], ["O", 0.3336, 0.1884, 0.6769], ["Ba", 0.6172, 0.7842, 0.9328], ["Ba", 0.5011, 0.2614, 0.6387], ["N", 0.1883, 0.3956, 0.6892], ["Nb", 0.3202, 0.4662, 0.4697], ["Nb", 0.3211, 0.2905, 0.9389], ["O", 0.0426, 0.2897, 0.7415], ["O", 0.5741, 0.4457, 0.8311], ["N", 0.203, 0.5364, 0.4453], ["Nb", 0.8129, 0.5815, 0.7746], ["Nb", 0.8367, 0.2597, 0.4949], ["O", 0.6316, 0.0935, 0.7464], ["Nb", 0.6327, 0.0906, 0.5748], ["O", 0.6189, 0.1373, 0.9761], ["O", 0.7453, 0.5398, 0.5117], ["O", 0.7269, 0.9718, 0.9504], ["Ba", 0.3523, 0.9861, 0.896], ["N", 0.0918, 0.0495, 0.9448], ["Nb", 0.6681, 0.095, 0.9261], ["O", 0.5118, 0.0456, 0.464], ["Nb", 0.2617, 0.7251, 0.9535], ["O", 0.0765, 0.0918, 0.5277], ["N", 0.1752, 0.2732, 0.9139], ["N", 0.406, 0.7114, 0.9622], ["Nb", 0.0442, 0.1915, 0.9315], ["Nb", 0.7901, 0.5392, 0.4676], ["O", 0.5885, 0.0871, 0.5274], ["Ba", 0.6749, 0.6026, 0.5727], ["Ba", 0.6341, 0.8745, 0.7667], ["Ba", 0.7845, 0.4557, 0.684], ["O", 0.4018, 0.45, 0.6686], ["O", 0.943, 0.0433, 0.8341], ["O", 0.7, 0.456, 0.9414], ["O", 0.5801, 0.7911, 0.7047], ["Ba", 0.8597, 0.0998, 0.6481], ["O", 0.2033, 0.4167, 0.773], ["O", 0.602, 0.6273, 0.9816], ["N", 0.9551, 0.5712, 0.4654], ["N", 0.8396, 0.3301, 0.539], ["N", 0.2266, 0.2699, 0.8293], ["O", 0.4866, 0.453, 0.7656], ["O", 0.1453, 0.9051, 0.8815], ["O", 0.9131, 0.5515, 0.7422], ["Ba", 0.3932, 0.159, 0.4979], ["O", 0.4472, 0.23, 0.8216], ["O", 0.8964, 0.2135, 0.9503], ["N", 0.7082, 0.2356, 0.911], ["O", 0.5325, 0.6233, 0.8819], ["O", 0.0689, 0.2907, 0.9707], ["O", 0.8584, 0.3916, 0.9814], ["O", 0.6514, 0.1227, 0.6683], ["O", 0.6969, 0.0339, 0.4353], ["N", 0.9853, 0.2506, 0.4814], ["Nb", 0.8715, 0.9495, 0.8599], ["N", 0.5577, 0.0411, 0.8992], ["Ba", 0.0996, 0.6455, 0.8543], ["Ba", 0.499, 0.6009, 0.7184], ["O", 0.4485, 0.528, 0.4576], ["Ba", 0.7268, 0.5238, 0.8713], ["O", 0.802, 0.6967, 0.9569], ["O", 0.8129, 0.7575, 0.5902], ["Nb", 0.2678, 0.468, 0.6517], ["O", 0.4484, 0.3032, 0.9681], ["O", 0.2748, 0.4243, 0.9617], ["Nb", 0.666, 0.1941, 0.7094], ["N", 0.7873, 0.7437, 0.8835], ["O", 0.8192, 0.3901, 0.4568], ["O", 0.9626, 0.386, 0.6711], ["O", 0.5168, 0.053, 0.6051], ["O", 0.3658, 0.6664, 0.832], ["O", 0.1187, 0.448, 0.8705], ["N", 0.7489, 0.9001, 0.831], ["Nb", 0.7809, 0.3166, 0.585], ["Nb", 0.2272, 0.1887, 0.6419], ["O", 0.7614, 0.0355, 0.8828], ["O", 0.6342, 0.2789, 0.7786], ["O", 0.2046, 0.1507, 0.4627], ["N", 0.5705, 0.0372, 0.8171], ["O", 0.3838, 0.345, 0.9003], ["Ba", 0.8416, 0.2387, 0.8449], ["Ba", 0.1228, 0.9264, 0.8142], ["Nb", 0.5417, 0.1506, 0.7865], ["Nb", 0.0917, 0.9105, 0.9265], ["Nb", 0.621, 0.9676, 0.8571], ["Ba", 0.08, 0.4794, 0.9383], ["O", 0.7515, 0.0197, 0.5857], ["O", 0.1668, 0.6488, 0.9876], ["O", 0.3337, 0.3261, 0.4553], ["O", 0.5448, 0.8388, 0.6271], ["Nb", 0.9599, 0.7308, 0.467], ["O", 0.2955, 0.0199, 0.5402], ["Nb", 0.8911, 0.7401, 0.9222], ["N", 0.8091, 0.1084, 0.5048], ["Nb", 0.3174, 0.1597, 0.8088], ["Nb", 0.62, 0.4259, 0.7863], ["O", 0.8012, 0.2393, 0.7048]]}, "definitions": "The barrier for holes is the channel's valence edge less the insulator's, and that for electrons is the insulator's conduction edge less the channel's. By our own rule, the glass's valence edge passes over one filled level for every 20 anions, which in oxides usually puts it 0.2 to 0.7 eV under the highest, and with nitrogen can put it further. Its conduction edge passes over up to as many empty levels that are spread over fewer than ten atoms.", "notes_on_the_results": {"caveats": ["The channel has next to no gap in this calculation, and any that the real one has would lower the barrier for electrons."]}, "run_times": ["r²SCAN and HSE06 on the channel's crystal in our DFT code (8 atoms): 296 s on 16 vCPUs (Intel Xeon).", "melt, quench and vibrations of the glass with PET-MAD, 6 runs (96 atoms): 869 to 2,609 s each on 4 vCPUs (AMD EPYC, Intel Xeon).", "r²SCAN relaxation of the glass in our DFT code, 6 runs (96 atoms): 337 to 825 s each on 16 vCPUs (AMD EPYC, Intel Xeon).", "levels of the glass in our DFT code, once with HSE06 and twice with dielectric-dependent PBE0, 6 runs (96 atoms): 291 to 549 s each on 16 vCPUs (AMD EPYC).", "melt and quench of the insulator on the channel with PET-MAD, 10 runs (257 atoms): 1,080 to 1,314 s each on 16 vCPUs (AMD EPYC).", "r²SCAN relaxation of the stack in our DFT code, 10 runs (257 atoms): 516 to 877 s each on 16 vCPUs (AMD EPYC, Intel Xeon)."]}